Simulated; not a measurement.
{"formula": "Cs3PaU2Se6", "space_group": "C2/m", "property": "electric field gradients and quadrupole couplings", "method": {"name": "r²SCAN+rVV10", "program": "dft", "known_error": "In our tests on 74 crystals, none a known magnet or with a U, 83 quadrupole couplings lay typically 10% from the measured ones, but small ones can be far off, and in four salts with nearly degenerate d orbitals Fe's Mössbauer splittings were mostly 1.6 to 3 times too large."}, "notes": ["The gradients are for atoms at rest. Vzz is the tensor's principal value of largest size. A coupling is the size of eQVzz/h, for the isotope's tabulated quadrupole moment Q (Stone, IAEA, INDC(NDS)-0833, 2021). A site's number counts its element's sites in the structure's order.", "Spin–orbit coupling is left out, which can move the gradients at and beside Pa and U. In our tests it moved some heavy elements' by next to nothing, and Bi's in Bi₂Se₃ by over half.", "The gradients are those of the magnetic state, whose order, uneven filling of the orbitals or slight distortion can give a site a gradient or an asymmetry that the structure's symmetry forbids. Where it makes a site's atoms differ, the largest is given. An NQR line leaves out the hyperfine field of that order, which would split it.", "The remaining notes are on the crystal's structure and ground state.", "Few compounds of Pa have been made, so a missing competing phase is likelier than usual.", "A partly filled 5f shell has several states in r²SCAN, and a calculation can end in one that is up to 0.1 eV per atom above the lowest, with another gap and another ranking of the magnetic orders.", "The ground state's moments on protactinium and uranium are the spins alone, without the orbital moments that spin–orbit coupling brings. The real moments on protactinium and uranium, and their order, may be quite different, or they may vanish.", "r²SCAN puts the filled 5f levels of protactinium and uranium too high and the empty ones too low, which can close a gap.", "r²SCAN+rVV10 can give a metal moments that are too large, or that the real one lacks, and can choose the wrong order."], "caution": "Some of these results are doubtful; see the notes after them.", "structure": {"cell": {"a": 7.365, "b": 12.767, "c": 8.784, "beta": 106.25}, "sites": [["Cs", "2a", 0, 0, 0], ["Cs", "4g", 0, 0.3318, 0], ["Pa", "2d", 0, 0.5, 0.5], ["U", "4h", 0, 0.1661, 0.5], ["Se", "4i", 0.2368, 0, 0.6941], ["Se", "8j", 0.2283, 0.3357, 0.6931]], "relaxed_in": "r²SCAN+rVV10", "starting_structure": "a calculated one from the Alexandria database"}, "values": {"sites": {"Cs1": {"Vzz_1e21_V_per_m2": -13.9, "asymmetry": 0.04, "Vzz_axis": "at 42° to its shortest bond (to Se)", "isotope": "133Cs", "quadrupole_coupling_size_MHz": 1.15, "highest_NQR_line_MHz": 0.246}, "Cs2": {"Vzz_1e21_V_per_m2": -13.9, "asymmetry": 0.02, "Vzz_axis": "at 42° to its shortest bond (to Se)", "isotope": "133Cs", "quadrupole_coupling_size_MHz": 1.15, "highest_NQR_line_MHz": 0.246}, "Pa": {"Vzz_1e21_V_per_m2": null}, "U": {"Vzz_1e21_V_per_m2": null}, "Se1": {"Vzz_1e21_V_per_m2": -0.71, "asymmetry": 0.25}, "Se2": {"Vzz_1e21_V_per_m2": -0.77, "asymmetry": 0.45}}}, "ground_state": {"method": "r²SCAN+rVV10", "program": "dft", "energy_above_hull_meV_per_atom": 0, "magnetic_order": "antiferromagnetic"}, "notes_on_the_results": {"notes": ["In 10²¹ V/m², Vzz comes out as +4.5 (asymmetry 0.26) at Pa and +6.35 (asymmetry 0.00) at U. That isn't given as a value, since the f shell may be partly filled, and this calculation can't be relied on for which of its orbitals are filled.", "At Se1 and Se2, a coarser mesh of k-points may change the gradient by up to a quarter, or by 0.04 × 10²¹ V/m² where it is small."]}, "run_times": {"this_property": ["r²SCAN+rVV10 single point with electric field gradients, 2 runs (24 atoms, spin-polarised): 5.7 min (147 k-points) and 17 min (288 k-points) on 16 vCPUs (AMD EPYC)."]}}